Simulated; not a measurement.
{"formula": "CaCo(CO3)2", "space_group": "R-3", "property": "surface energy and band edges", "of": {"face": "(0 1 -1 2)", "termination": "half a plane of O, with C at 1.04 Å, O at 1.12 Å, half a plane of O at 1.96 Å and CaCo at 2.83 Å beneath it as cut"}, "method": {"name": "r²SCAN+U (U = 2.3 eV on Co) on a slab, with HSE06 for the band edges that are marked so", "program": "dft", "known_error": "Magnets with a gap are untested, and on ten faces of other crystals ionisation energies were on average 0.8 eV too low in r²SCAN and 0.4 eV off in HSE06, and up to 1.7 and 1.1 too low. No slab in those tests had a U."}, "notes": ["The slab was started in the crystal's magnetic order, and no other was tried at the face.", "The moments are sizes, for each element's outermost atoms, however deep those lie. Each is within a sphere whose radius is about 0.4 of its atom's shortest bond, so a change in that bond at the face changes the value by that alone.", "The cut isn't flat, but goes round some atoms.", "The cut breaks 13.8 Ca–O (2.36 Å) and 6.9 Co–O (2.11 Å) bonds per nm², for the two new faces together.", "The slab is bare and stoichiometric. A learned potential (PET-OMat) chose its cut and starting positions, from which r²SCAN+U relaxed it, with its middle held. A reconstruction may have been missed.", "The remaining notes are on the crystal's structure and ground state.", "In our tests on oxides, the gap in r²SCAN with a U missed measured ones by 0.5 eV on average, and was about as often too wide as too narrow.", "r²SCAN+U can choose the wrong magnetic order, or give one to a crystal that really has none."], "caution": "Some of these results are doubtful; see the notes after them.", "values": {"surface_energy_J_per_m2": 0.67, "ionisation_energy_eV": 7.04, "electron_affinity_eV": 3.55, "ionisation_energy_hse06_eV": 7.69, "electron_affinity_hse06_eV": 3.01, "gap_at_face_eV": 3.49, "tensile_surface_stress_averaged_over_directions_N_per_m": 0.6, "outer_atoms_move_out_from_slab_middle_A": {"O": -1.69}, "moment_within_spheres_of_topmost_atoms_μB": {"Co": 2.59}, "their_moment_within_spheres_in_the_crystal_μB": {"Co": 2.65}}, "structure": {"cell": {"a": 4.83, "c": 15.932}, "sites": [["Ca", "3a", 0, 0, 0], ["Co", "3b", 0, 0, 0.5], ["C", "6c", 0, 0, 0.2423], ["O", "18f", 0.0244, 0.2775, 0.2434]], "relaxed_in": "r²SCAN+U (U = 2.3 eV on Co)", "starting_structure": "a calculated one from the Alexandria database", "slab": {"atoms": 100, "thickness_A": 18.5, "surface_cell": {"a": 6.0, "b": 9.66, "gamma": 90.0}}}, "ground_state": {"method": "r²SCAN+U", "program": "dft", "energy_above_hull_meV_per_atom": 3, "magnetic_order": "antiferromagnetic"}, "notes_on_the_results": {"notes": ["Relaxing moves O atoms by up to 2.0 Å, so the values are of a face that has rearranged, and may no longer end as it was cut.", "In HSE06 the crystal and the slab may have their open shells in different states, so its band edges are less sure.", "In the slab's middle, the orbitals that have a U started from the crystal's own filling. Near its faces they went on from a thinner slab's, which had started from that too. The free atoms were slightly shaken. Some or all of the outer Co ions ended in another filling than the crystal's. The outer ions' other fillings weren't searched, and one may lie lower."]}, "run_times": {"this_property": ["The learned potential PET-OMat, first guess at the structure, which DFT may not use (20 atoms): 9 s on 4 vCPUs (AMD EPYC).", "The learned potential PET-OMat, screening and relaxations of candidate slabs, 4 runs: from 92 s (at most 96 atoms, 1 face) to 11 min (at most 200 atoms, 6 faces) on 16 vCPUs (AMD EPYC), summing to 22 min.", "r²SCAN+U relaxation in a fixed cell, 9 runs (spin-polarised): from 33 s (20 atoms, 75 k-points, 6 steps) to 5.0 min (80 atoms, 4 k-points, cell with vacuum, 6 steps) on 16 vCPUs (Intel Xeon), summing to 23 min.", "r²SCAN+U single point, 12 runs (spin-polarised): from 9 s (20 atoms, 75 k-points) to 4.4 min (120 atoms, 9 k-points, cell with vacuum) on 16 vCPUs (Intel Xeon), summing to 17 min.", "r²SCAN+U single point with band energies, 4 runs (spin-polarised): from 19 s (20 atoms, 40 k-points, bands at 1 k-point) to 11 min (100 atoms, 12 k-points, bands at 22 k-points, cell with vacuum) on 16 vCPUs (Intel Xeon), summing to 22 min.", "r²SCAN+U single point with band energies (20 atoms, 24 k-points, bands at 1 k-point, spin-polarised): 11 s on 4 vCPUs (Intel Xeon).", "HSE06 single point with band energies (20 atoms, 24 k-points, bands at 2 k-points, spin-polarised): 47 s on 16 vCPUs (Intel Xeon).", "HSE06 single point (80 atoms, 4 k-points, spin-polarised, cell with vacuum): 2.0 h on 32 vCPUs (Intel Xeon).", "HSE06 single point, 2 runs (6 k-points, spin-polarised, cell with vacuum): 54 min (40 atoms) and 1.8 h (60 atoms) on 16 vCPUs (Intel Xeon).", "Together these used 132 vCPU-hours.", "These runs were for 3 cuts of its faces together."]}}